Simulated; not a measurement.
{"formula": "CuVS3", "space_group": "Pnma", "property": "orbital make-up of the electronic states", "method": {"name": "r²SCAN, with Löwdin's projections of the states", "program": "our DFT code", "known_error": "In our tests on 61 crystals, our DFT code and VASP agreed within 0.05 eV on a centre and 1 point on a share nine times in ten, but another choice of orbitals often changes a share by 10 to 60% of itself, and typically moves a centre by 0.1 eV, or by 0.3 for an early metal's d and 0.7 for a metal's p."}, "notes": ["Our DFT code projects the states on free atoms' orbitals, made orthogonal by Löwdin's method, and our own script averages over energy, so counts and shares are approximate.", "A shell's centre is the mean energy of the middle 80% of its filled states, over all its element's atoms, and its marks are the means around their 10% and 90% points. Its count includes its share of the bonds, so a formally empty shell has one too.", "Energies are from the valence-band top, and states are counted down to −12 eV, or −17 for V 3d and S 3p. A shell may have gaps between its marks, so its centre is a mean and needn't be a level. Weight in a distant band can pull a mark far out, and the centre too.", "The shares of the highest filled and the lowest empty state are means over any states that are degenerate with them. Those within 0.3 eV can differ, since a flatter band nearby can outweigh that state.", "The rest of the states lies in shells that aren't named, such as most elements' outer s, or in no orbital, as between the atoms. Most metals' empty p shells aren't projected on, so their neighbours' counts and shares take in part of that weight.", "The remaining notes are on the crystal's structure and ground state.", "r²SCAN puts Cu's and Ag's filled d levels too high, so such a compound's gap is typically 0.6 to 1.1 eV too narrow, and can close."], "structure": {"cell": {"a": 9.354, "b": 3.356, "c": 11.495}, "sites": [["Cu", "4c", 0.233, 0.25, 0.2143], ["V", "4c", 0.392, 0.25, 0.8704], ["S", "4c", 0.2736, 0.25, 0.4051], ["S", "4c", 0.4234, 0.25, 0.0957], ["S", "4c", 0.4229, 0.25, 0.6832]], "relaxed_in": "r²SCAN", "starting_structure": "a calculated one from the Alexandria database"}, "values": {"filled_shells": {"Cu 3d": {"electrons_per_atom": 9.5, "centre_eV": -2.88, "lower_mark_eV": -4.5, "upper_mark_eV": -1.1}, "V 3d": {"electrons_per_atom": 3.7, "centre_eV": -2.89, "lower_mark_eV": -6.8, "upper_mark_eV": -0.7}, "S 3p": {"electrons_per_atom": 4.5, "centre_eV": -3.36, "lower_mark_eV": -5.4, "upper_mark_eV": -0.9}}, "shares_within_0.3_eV_of_the_valence_band_top_percent": {"S 3p": 57, "V 3d": 21, "Cu 3d": 18, "the rest": 4}, "shares_within_0.3_eV_of_the_conduction_band_bottom_percent": {"V 3d": 69, "S 3p": 23, "Cu 3d": 5, "the rest": 4}, "shares_of_the_highest_filled_state_percent": {"S 3p": 49, "V 3d": 35, "Cu 3d": 12, "the rest": 4}, "shares_of_the_lowest_empty_state_percent": {"V 3d": 75, "S 3p": 15, "Cu 3d": 4, "the rest": 6}}, "ground_state": {"method": "r²SCAN", "program": "our DFT code", "energy_above_hull_meV_per_atom": 81, "magnetic_order": "none"}, "run_times": {"this_property": ["Our DFT code, r²SCAN single point with density of states (20 atoms, 81 k-points, 510-point k-mesh for the density of states): 39 s on 16 vCPUs (Intel Xeon)."]}}